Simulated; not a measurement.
{"formula": "GeS", "space_group": "Cmcm", "property": "spin–orbit splittings at the band edges", "method": {"name": "r²SCAN with spin–orbit coupling", "program": "dft", "known_error": "In our tests on 11 semiconductors with no atom heavier than tellurium, r²SCAN's split-off energies were typically 5% under the measured ones (in Carrier and Wei, arXiv:cond-mat/0403409), while its gaps are usually too narrow, and its spin splittings have had only one test against measurement (Sakano et al., arXiv:1205.3005)."}, "notes": ["The bands, and so the gap, were made self-consistent with spin–orbit coupling, with no atom moved.", "The crystal has an inversion, which with time reversal keeps every level twofold, so no band's spins are split.", "Coordinates of k are in the reciprocal axes of the conventional cell."], "caution": "The crystal's structure or ground state is in some doubt; see the notes after the results.", "values": {"r²SCAN_gap_without_the_coupling_eV": 0.54, "r²SCAN_gap_with_the_coupling_eV": 0.53, "valence_top_at": "near k = (0, 1, 0.34)", "conduction_bottom_at": "zone-boundary point k = (0, 1, 0)", "valence_spin_splitting_meV": 0, "valence_spin_splitting_coefficient_α_eV_Å": 0, "conduction_spin_splitting_meV": 0, "conduction_spin_splitting_coefficient_α_eV_Å": 0}, "measured": ["Measured on GeS (Pnma): band gap 1.77 eV (298 K).", "Measured on GeS (orthorhombic layered, Pnma): band gap 1.69 eV (80 K, optical absorption).", "Measured on GeS (Pnma): band gap 1.59 eV (single crystal, room-temperature absorption)."], "structure": {"cell": {"a": 3.854, "b": 10.839, "c": 3.841}, "sites": [["Ge", "4c", 0, 0.1351, 0.25], ["S", "4c", 0, 0.3523, 0.25]], "relaxed_in": "r²SCAN+rVV10", "starting_structure": "a calculated one from the Alexandria database"}, "ground_state": {"method": "r²SCAN+rVV10", "program": "dft", "energy_above_hull_meV_per_atom": 88, "magnetic_order": "none"}, "notes_on_the_results": {"notes": ["Without the coupling, neither edge is a threefold level that lies clear of the other bands, so no split-off energy is given.", "The remaining notes are on the crystal's structure and ground state.", "Another structure of this formula, a measured one (COD 2107064) in space group Pnma, lies 68 meV per atom below the crystal.", "At its size, the gap in r²SCAN+rVV10 is typically 20 to 40% too narrow, by our tests, and can be under half the real one."]}, "run_times": {"this_property": ["r²SCAN single point, 2 runs (4 atoms): 5 s (120 k-points) and 7 s (480 k-points) on 4 vCPUs (AMD EPYC).", "r²SCAN single point with band energies, 5 runs (4 atoms, 256 k-points): from 5 s (bands at 64 k-points) to 11 s (bands at 263 k-points) on 4 vCPUs (AMD EPYC), summing to 34 s.", "r²SCAN+SOC single point with band energies (4 atoms, 200 k-points, with a search for the band edges over many further k-points): 6 s on 16 vCPUs (AMD EPYC).", "Together these used 4.7 vCPU-minutes."]}}